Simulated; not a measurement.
{"formula": "Rb4PdAs2S8", "space_group": "P-1", "property": "refractive index and optical absorption", "method": {"name": "r²SCAN+rVV10 by independent particles, moved to HSE06's gap, without excitons, local fields, phonons or spin–orbit coupling", "program": "dft", "known_error": "In our tests on 54 crystals with direct gaps over 1.2 eV, it missed the refractive index measured below the gap by 3% on average, while Abbe numbers were about a quarter too high, and absorption near the edge was often only half the measured."}, "notes": ["The onsets share the error of HSE06's gap. In our tests on nine compounds of Pd, Pt or Ir without moments, none an oxide, fluoride or chloride, HSE06 missed the measured gap by 0.3 eV on average, either way.", "Coordinates of k are in the reciprocal axes of the conventional cell.", "The remaining notes are on the crystal's structure and ground state.", "The gap in r²SCAN+rVV10 is typically 20 to 30% too narrow, by our tests."], "structure": {"cell": {"a": 6.644, "b": 7.07, "c": 9.283, "alpha": 88, "beta": 78.1, "gamma": 83.79}, "sites": [["Rb", "2i", 0.2665, 0.7804, 0.5077], ["Rb", "2i", 0.3047, 0.3216, 0.1287], ["Pd", "1a", 0, 0, 0], ["As", "2i", 0.1619, 0.2752, 0.7329], ["S", "2i", 0.1507, 0.8112, 0.1712], ["S", "2i", 0.2305, 0.2671, 0.4972], ["S", "2i", 0.2147, 0.5386, 0.8155], ["S", "2i", 0.3171, 0.0305, 0.8377]], "relaxed_in": "r²SCAN+rVV10", "starting_structure": "a guess, made by putting other elements into another crystal's structure, and relaxing or resizing it with learned potentials"}, "values": {"refractive_index_at_long_wavelengths": 2.09, "electronic_permittivity": 4.38, "refractive_index_at_589_nm": 2.19, "refractive_index_at_589_nm_by_polarisation": {"at 39° from a": 2.1, "at 47° from c": 2.12, "at 43° from c": 2.35}, "birefringence_at_long_wavelengths": 0.201, "birefringence_at_589_nm": 0.245, "abbe_number": 13, "onset_of_direct_absorption_at_1_per_μm_eV": 3.03, "onset_above_band_gap_eV": 0.19, "onset_of_direct_absorption_at_10_per_μm_eV": 3.52, "direct_absorption_at_589_nm_per_μm": 0, "efficiency_of_an_ideal_solar_cell_0.5_μm_thick_by_direct_absorption_percent": 4.0}, "ground_state": {"method": "r²SCAN+rVV10", "program": "dft", "energy_above_hull_meV_per_atom": 0, "magnetic_order": "none"}, "notes_on_the_results": {"notes": ["Every transition is moved up by 0.95 eV, which makes the least direct gap 2.87 eV, as in HSE06. The band gap in HSE06 is 2.84 eV, and without phonons nothing is absorbed between the two.", "The transition across r²SCAN+rVV10's least direct gap, at the zone-boundary point k = (0.5, 0, 0), is forbidden or nearly so: its Kane energy 2|p|²/m is under 0.01 eV. The first transition at that point whose mean Kane energy is 1 eV or more lies 1.33 eV higher.", "Some polarisation reaches 1 per μm at 2.98 eV, and at 3.26 eV all of them do, a spread of 0.28 eV. The first polarisation lies at 16° from a and the last at 44° from c, 79° apart.", "Up to 10 eV, the mean ε₂, smoothed by 0.1 eV, has peaks of 4.3 at 4.4 eV, 4.6 at 5.9 eV, 6.6 at 7.7 eV and 5.1 at 9.6 eV.", "Sunlight (AM1.5G) offers 2.8 mA/cm² above the band gap of 2.84 eV, of which a film 500 nm thick on a mirror, with no reflection at its front, absorbs 1.7. With only the radiative loss of a perfect absorber with that gap, a film's efficiency would be 4.0%."]}, "run_times": {"this_property": ["HSE06 single point with band energies (15 atoms, 30 k-points, bands at 9 k-points): 24 s on 32 vCPUs (Intel Xeon).", "r²SCAN+rVV10 single point with independent-particle optics (15 atoms, 40 k-points, 147 bands, k·p interpolation between the k-points): 28 s on 16 vCPUs (Intel Xeon).", "r²SCAN+rVV10 single point with independent-particle optics (15 atoms, 40 k-points, 1 k-point for the optics, 33 empty bands): 22 s on 16 vCPUs (Intel Xeon).", "Together these used 26 vCPU-minutes."]}}